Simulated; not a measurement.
{"formula": "Y2Rh5CuB2", "space_group": "P4/mbm", "property": "Bader charges", "method": {"name": "r²SCAN, with Bader's analysis of the density", "program": "our DFT code", "known_error": "In our tests on over 100 crystals, our DFT code's and VASP's mean charges of an element differed by 0.01 e in the median, and by about 0.3 e at most, in perchlorates, where our DFT code's match a calculation with all the electrons."}, "notes": ["Sites are numbered by element in the order of the structure's list, and are given only where an element's atoms differ by 0.05 e or more.", "A Bader charge is not an oxidation state: in a salt it's usually smaller, and in an alloy it also counts how the atoms share the space.", "Our own script averages the atoms' charges, and gives any maximum of the density on a bond between two like atoms of a non-metal or metalloid to those atoms.", "Electrons between the atoms, as in an electride, count as an atom's unless the density has a maximum there."], "structure": {"cell": {"a": 9.393, "c": 3.17}, "sites": [["Y", "4g", 0.176, 0.676, 0], ["Rh", "2c", 0, 0.5, 0.5], ["Rh", "8j", 0.0697, 0.219, 0.5], ["Cu", "2a", 0, 0, 0], ["B", "4g", 0.3758, 0.8758, 0]], "relaxed_in": "r²SCAN", "starting_structure": "a calculated one from the Alexandria database"}, "values": {"mean_charges_e": {"Y": 1.69, "Rh": -0.6, "Cu": -0.01, "B": -0.18}, "charges_of_unlike_sites_e": {"Rh1": -0.53, "Rh2": -0.62}, "mean_basin_volumes_Å3": {"Y": 12.8, "Rh": 17.1, "Cu": 13.0, "B": 7.9}}, "ground_state": {"method": "r²SCAN", "program": "our DFT code", "energy_above_hull_meV_per_atom": 59, "magnetic_order": "none"}, "run_times": {"this_property": ["Our DFT code, r²SCAN single point with Bader charges (20 atoms, 324 k-points): 30 s on 16 vCPUs (Intel Xeon)."]}}